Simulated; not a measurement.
{"fragment": "CH3CH2CH2CH2", "formula": "C4H9", "face": "Rh(111)", "about": "Part of a network of reactions for the thermal atomic layer deposition of Rh on itself. The slab was cut from the crystal at rev-vdW-DF2's lattice (a = 3.811 Å), and is 6.6 Å thick, with its lowest 50% of atoms held. In rev-vdW-DF2's tests of this slab with Cl, CO and an adatom, a finer k-mesh than the energies' moved an energy of adsorption by up to 0.01 eV (0.6%), a wider cell (where the site was the same) by 0.04 eV (2.1%), and more held layers by 0.06 eV (3.0%), where the percentages are of those energies' mean size. The clean slab has no moment in rev-vdW-DF2, but r²SCAN+rVV10 has a magnetic state that is 3 meV an atom lower, which isn't used.", "method": "Plane-wave PAW DFT. rev-vdW-DF2 made the structures and vibrations, from starts that learned potentials proposed, and r²SCAN+rVV10, optB88-vdW and RPBE are single points on those structures. optB88-vdW is close kin to rev-vdW-DF2, so their agreement shows little, and RPBE has no dispersion, so it binds large fragments too weakly. A star marks what is adsorbed. Each fragment is alone in its cell on a clean face, where a film that grows is crowded and rough. Energies are electronic, with no zero-point energy unless they say so. The slab is Rh64, with its lowest 32 atoms held, in a cell of 1.01 nm² by 25 Å, with a dipole correction. Its k-mesh is 2×2 shifted for structures and 3×3 shifted for energies, which are extrapolated from a Gaussian smearing of 0.2 eV. Each energy had a search for lower electronic states. rev-vdW-DF2's also tested for a magnet, and the other methods have spin only where it found one. Free molecules and solids were relaxed in rev-vdW-DF2 too, in cells and meshes of their own, and each method has one cutoff for them and the slab. Atoms count as bonded within 1.22 times the sum of their covalent radii plus 0.1 Å, and hollows of different stacking aren't told apart. Wavenumbers are with the slab held still, so by the reduced mass the stretch of a bond to one of its atoms is too low, by up to about half where that atom is much the lighter.", "search": "The learned potential PET-MAD relaxed 56 starts, which were made by docking it at random sites. It then tried 32 changes to the lowest. Another learned potential relaxed 96 more starts. DFT relaxed 4 of the proposed structures.", "known_errors": ["Against 9 binding energies of H, O and small molecules on Ru, Rh and Ir, derived from measurements, the mean absolute error was 0.33 eV (29% of the mean size) in rev-vdW-DF2, 0.49 (43%) in r²SCAN+rVV10, 0.33 (29%) in optB88-vdW and 0.29 (25%) in RPBE. In rev-vdW-DF2, all of them were too strong. RPBE's error is mostly that of NH₃ and two alkanes, which it binds too weakly or not at all. In rev-vdW-DF2, 7 differences between them of over 0.2 eV (0.61 on average) were 25% off, and 100% had the right sign. So rev-vdW-DF2 missed our pass mark (0.2 eV and 25%, with differences under 50% off and 85% right in sign). Trends between faces are barely tested. No measured case had a halogen, a precursor or a large ligand, or was on Mo or a compound.", "A random 75 early fragments were searched again, about three times as hard and from another seed. In rev-vdW-DF2 that found a state over 0.1 eV lower (3% of a mean formation energy) in 6 of them, by at most 0.8 eV. The larger ones among them had had about 50 to 65 starts on PET-MAD, where later ones have 112."], "first_starts_that_became_something_else_on_PET-MAD": {"CH3CH2CHCH2* + H*": 1}, "formation_energy_eV": {"reaction": "4 CH4(g) → CH3CH2CH2CH2* + 3.5 H2(g)", "rev-vdW-DF2": 1.97, "r²SCAN+rVV10": 2.06, "optB88-vdW": 1.91, "RPBE": 3.51, "range": "1.60 eV, 68% of their mean size (0.15 eV without RPBE)", "signs": "agree"}, "in_rev-vdW-DF2": {"bonded": "C to 1 Rh", "bonds_to_the_slab_Å": {"C1–Rh(s)": [2.1]}, "own_bonds_Å": {"C1–C4": 1.52, "C4–C7": 1.52, "C7–C10": 1.52}, "bader_charge_e": -0.06, "bader_charges_e": {"C1": -0.12, "C4": 0.03, "C7": 0.05, "C10": 0.02}, "work_function_eV": {"clean": 5.43, "with_it": 4.74}, "d_band_centre_of_the_bonded_atoms_when_clean_eV": -1.77, "largest_move_of_a_slab_atom_Å": 0.13, "wavenumbers_cm-1": "37 67 77 100 170 216 241 277 417 449 606 669 800 846 955 985 1006 1041 1078 1139 1167 1197 1258 1312 1357 1369 1382 1389 1426 1433 2522 2603 2875 2879 2916 2932 2965 2969 3010", "poses_and_their_eV_above_it_on_the_structures_mesh": [["C to 1 Rh", 0.0], ["C to 2 Rh; H to 1 Rh (×2)", 0.03], ["C to 1 Rh", 0.04]], "structure_Å": "C1 0.00 0.00 2.22; H2 0.82 -0.70 2.45; H3 -0.94 -0.42 2.61; C4 0.26 1.39 2.78; H5 0.84 1.30 3.72; H6 0.98 1.97 2.12; C7 -0.98 2.22 3.03; H8 -1.62 2.24 2.10; H9 -1.62 1.71 3.77; C10 -0.69 3.66 3.45; H11 -1.62 4.23 3.61; H12 -0.11 4.18 2.67; H13 -0.10 3.69 4.38; Rh(s) -0.20 -0.12 0.13"}, "run_times": ["a search for a fragment's poses with the learned potential PET-MAD (77 atoms): 225 s on 16 vCPUs (AMD EPYC).", "relaxations with a learned potential, and not DFT (77 atoms): 17 s on one shared H100.", "rev-vdW-DF2 relaxation of a slab, 5 runs (64 to 77 atoms): 27 to 200 s each on 16 vCPUs (AMD EPYC).", "rev-vdW-DF2 single point on a slab, with a search for lower electronic states, 4 runs (64 to 77 atoms): 18 to 284 s each on 16 vCPUs (AMD EPYC).", "r²SCAN+rVV10 single point on a slab, with a search for lower electronic states, 2 runs (64 to 77 atoms): 101 to 140 s each on 16 vCPUs (AMD EPYC).", "optB88-vdW single point on a slab, with a search for lower electronic states, 2 runs (64 to 77 atoms): 40 to 54 s each on 16 vCPUs (AMD EPYC).", "RPBE single point on a slab, with a search for lower electronic states, 2 runs (64 to 77 atoms): 29 to 36 s each on 16 vCPUs (AMD EPYC).", "rev-vdW-DF2 force constants of an adsorbate by finite differences in the DFT code, 3 runs (77 atoms): 284 to 341 s each on 16 vCPUs (AMD EPYC)."]}